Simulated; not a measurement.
{"property": "core-level binding energies and their shifts (XPS)", "surface": "bare W(110)", "species": "What this step leaves on the surface.", "step": "Further dissociation, on bare W(110): first W(CO)₆ dissociates at its bond to CO; and in this step the fragment gives CO to the face", "equation": "W(CO)₅* → W(CO)₄* + CO*", "notation": "A star marks what is bound to the surface. CO is carbonyl.", "molecules": ["W(CO)₆, hexacarbonyltungsten"], "structure_from": "r²SCAN+rVV10 in our DFT code relaxed it, after a search with a learned potential. In that functional the step's energy is -0.33 eV, where a negative one is downhill. That doesn't show that the step occurs, and the product may have lower forms.", "series": ["Core levels after a step on several surfaces: first W(CO)₆ dissociates at its bond to CO; and in this step the fragment gives CO to the face, changing the surface", "Core levels after a step on bare W(110): first WL₆ dissociates at its bond to L; and in this step the fragment gives L to the face, changing the ligand L", "Core levels after a step on bare W(110): W(CO)₆ loses one CO after another, the first as it arrives from the gas, changing the number of ligands already lost"], "slab": "The slab was cut from the bulk crystal, with 4 atomic layers. The lowest 2 are held at the bulk's places. Here its cell has 65 W, 6 C and 6 O in all, on 1.13 nm², which makes 0.88 of the added species per nm².", "definition": "A binding energy is the energy that takes one electron out of that atom's core shell, with the other electrons relaxed and the nuclei held, as in the main line of an X-ray photoelectron spectrum (XPS). It counts from the Fermi level. For a shift from a gas, the clean face's work function is added. A shift is this line less the other, so that a positive one is a higher binding energy. Its initial-state part is the change in the depth of the shell's Kohn–Sham level without a hole, and its final-state part is the rest, which is negative where the hole is better screened. Satellites, multiplets and vibrations are left out.", "method": "Plane-wave PAW DFT in VASP 6.6.1, in r²SCAN, RPBE and PBEsol, all on that one structure, with a cutoff of 450 eV, real-space projectors, Gaussian smearing of 0.15 eV, a Γ-centred 3×3 mesh, and the Coulomb kernel cut off across the vacuum. The PAW files are W_sv_GW, C and O. Each energy is the difference of two self-consistent total energies, with and without the hole (ΔSCF). The hole is spherical and has no spin, and the rest of the core is frozen. The runs have no spin. The electron goes to the Fermi level. Our own classical correction, for a charge and its mirror image with the calculated dipole, takes out the repulsion of the hole's periodic images. Charges are Bader's, from critic2, and count the hole's own. They're only a rough guide to a shift, since a hole makes its atom's basin swell, and the border between two atoms of one element moves easily. So a species' gain of Bader electrons overstates what the hole draws from the slab, most of all where its atom is bonded to the surface. A bond here is a distance within about 0.4 Å of the sum of two covalent radii.", "scale": "The calculation gives only differences, so each functional is made to match one measured line of each element, which no shift depends on: W 4f7/2 at 31.4 eV from the Fermi level in tungsten (as given by the X-Ray Data Booklet); O 1s at 539.9 eV in H2O gas (as given by Ozaki et al., 2016); C 1s at 290.84 eV in CH4 gas (as given by Wang and Chong, 2025).", "known_errors": "Our lab check was on faces of metals, clean and with atoms or small molecules. r²SCAN missed 19 measured shifts of the substrate's own top atoms by 0.07 eV on average, or 20% of their mean size (RPBE by 0.06 eV and PBEsol by 0.06 eV), and by 0.1 at most, and had the right sign in 15 of the 15 of 0.2 eV or more. It missed 34 binding energies by 0.20 eV on average, or 0.05% (RPBE by 0.26 eV and PBEsol by 0.27 eV), and by 0.7 at most. In a change of those from one species or surface to another it missed by 0.29 eV, or 23% of the changes' mean size. That met our own marks. It had no case like this one, with such a species on this sort of substrate, so these values' errors may be larger. A transition metal's own line in a compound is less sure: r²SCAN missed 6 measured shifts of Ti, Cr, Fe and Co between gases by 0.45 eV on average, or 18% (HSE06 by 0.30 eV). On the molecules by which we chose the PAW files, r²SCAN's shifts differed on average from those of all-electron PySCF, whose whole core relaxes, by 0.07 eV for W (1%; 4 molecules; 0.03 eV in the final-state part alone), 0.03 eV for O (2%; 8 molecules; 0.05 eV in the final-state part alone) and 0.05 eV for C (1%; 10 molecules; 0.03 eV in the final-state part alone). In tests on Al, Cu or Ru, a line moved by 0.02 eV on average and 0.07 at most with the holes twice as far apart, at the same coverage (6 holes, in PBEsol); by 0.01 eV on average and 0.02 at most with a finer k-mesh (6 holes, in PBEsol); by 0.04 eV on average and 0.14 at most with a cutoff of 600 eV and exact projectors (6 holes, in r²SCAN). At the top of a tall species the holes' distance moved one by 0.11 eV. No thicker slab of a metal was tested. No shift of a surface species from a free molecule was checked against measurements, and such a one also has the error of the face's vacuum level. The lines are for this coverage, and include the field of the species in the other cells. In three PBEsol tests outside metals, a quarter of the coverage moved a line by 0.14 to 0.37 eV, or 14 to 27% of the species' change to the vacuum level. A line also depends on its structure: bonds 0.02 Å shorter moved one molecule's Hf 4f by 0.22 eV.", "not_calculated": "The lines of 6 further sorts of atom in or beside the species.", "substrate": {"about": "Its own lines are of a hole in a supercell of 64 atoms of the bulk crystal, at the slab's calculated lattice. The scales' crystals have lattices of their own, so even a pure metal's line can differ a little from the one that sets its scale.", "binding_energy_eV": {"W 4f7/2": {"r²SCAN": 31.39, "RPBE": 31.39, "PBEsol": 31.39}}, "clean_face's_work_function_eV": {"r²SCAN": 4.92, "RPBE": 4.68, "PBEsol": 4.92}, "work_function_with_the_species_in_r²SCAN_eV": 5.39}, "lines": [{"line": "W 4f7/2", "atom": "W1", "which_is": "W in C4O4W, bonded to 4 C, and to 2 W of the surface", "atoms_like_it_with_itself": 1, "bond_lengths_ang": {"C": [2.04, 2.1, 2.11, 2.11], "surface W": [2.6, 2.69]}, "height_over_the_clean_face's_outermost_heavy_atom_ang": 2.0, "binding_energy_eV": {"r²SCAN": 31.17, "RPBE": 31.17, "PBEsol": 31.15}, "shifts": [{"from": "the substrate's own line", "eV": {"r²SCAN": -0.22, "RPBE": -0.22, "PBEsol": -0.24}, "initial-state_part_in_r²SCAN_eV": -0.15, "final-state_part_in_r²SCAN_eV": -0.07}], "in_r²SCAN": {"bader_charge_without_and_with_the_hole_e": [1.24, 0.79], "species'_gain_of_bader_electrons_with_the_hole": 1.12, "correction_for_the_hole's_images_already_included_eV": 0.0}}, {"line": "O 1s", "atom": "O2", "which_is": "O in C4O4W, bonded to C, and to 3 W of the surface", "atoms_like_it_with_itself": 1, "bond_lengths_ang": {"C": [1.4], "surface W": [2.18, 2.31, 2.43]}, "height_over_the_clean_face's_outermost_heavy_atom_ang": 1.6, "binding_energy_eV": {"r²SCAN": 531.75, "RPBE": 531.78, "PBEsol": 531.97}, "in_r²SCAN": {"bader_charge_without_and_with_the_hole_e": [-1.15, -0.77], "species'_gain_of_bader_electrons_with_the_hole": 0.8, "correction_for_the_hole's_images_already_included_eV": 0.0}}, {"line": "C 1s", "atom": "C3", "which_is": "C in C4O4W, bonded to O and W, and to 3 W of the surface", "atoms_like_it_with_itself": 2, "bond_lengths_ang": {"O": [1.39], "W": [2.11], "surface W": [2.12, 2.21, 2.28]}, "height_over_the_clean_face's_outermost_heavy_atom_ang": 1.4, "binding_energy_eV": {"r²SCAN": 284.3, "RPBE": 284.38, "PBEsol": 284.59}, "in_r²SCAN": {"bader_charge_without_and_with_the_hole_e": [-0.38, -0.83], "species'_gain_of_bader_electrons_with_the_hole": 1.06, "range_of_the_like_atoms'_initial-state_shifts_from_this_one_eV": [0.0, 0.1], "correction_for_the_hole's_images_already_included_eV": 0.0}}, {"line": "O 1s", "atom": "O4", "which_is": "O in C4O4W, bonded to C, and to 2 W of the surface", "atoms_like_it_with_itself": 1, "bond_lengths_ang": {"C": [1.39], "surface W": [2.09, 2.34]}, "height_over_the_clean_face's_outermost_heavy_atom_ang": 1.8, "binding_energy_eV": {"r²SCAN": 531.12, "RPBE": 531.19, "PBEsol": 531.36}, "in_r²SCAN": {"bader_charge_without_and_with_the_hole_e": [-1.1, -0.74], "species'_gain_of_bader_electrons_with_the_hole": 0.84, "correction_for_the_hole's_images_already_included_eV": 0.0}}, {"line": "O 1s", "atom": "O5", "which_is": "O in C4O4W, bonded to C, and to W of the surface", "atoms_like_it_with_itself": 1, "bond_lengths_ang": {"C": [1.32], "surface W": [2.04]}, "height_over_the_clean_face's_outermost_heavy_atom_ang": 2.1, "binding_energy_eV": {"r²SCAN": 530.7, "RPBE": 530.76, "PBEsol": 530.91}, "in_r²SCAN": {"bader_charge_without_and_with_the_hole_e": [-1.12, -0.75], "species'_gain_of_bader_electrons_with_the_hole": 0.85, "correction_for_the_hole's_images_already_included_eV": 0.0}}, {"line": "C 1s", "atom": "C6", "which_is": "C in CO, bonded to O, and to 4 W of the surface", "atoms_like_it_with_itself": 1, "bond_lengths_ang": {"O": [1.25], "surface W": [1.98, 2.22, 2.68, 2.75]}, "height_over_the_clean_face's_outermost_heavy_atom_ang": 1.5, "binding_energy_eV": {"r²SCAN": 284.7, "RPBE": 284.69, "PBEsol": 284.91}, "in_r²SCAN": {"bader_charge_without_and_with_the_hole_e": [0.09, -0.53], "species'_gain_of_bader_electrons_with_the_hole": 1.1, "correction_for_the_hole's_images_already_included_eV": 0.0}}, {"line": "C 1s", "atom": "C7", "which_is": "C in C4O4W, bonded to O and W, and to 2 W of the surface", "atoms_like_it_with_itself": 1, "bond_lengths_ang": {"O": [1.4], "W": [2.1], "surface W": [2.14, 2.23]}, "height_over_the_clean_face's_outermost_heavy_atom_ang": 1.6, "binding_energy_eV": {"r²SCAN": 284.42, "RPBE": 284.47, "PBEsol": 284.69}, "in_r²SCAN": {"bader_charge_without_and_with_the_hole_e": [-0.41, -0.81], "species'_gain_of_bader_electrons_with_the_hole": 1.04, "correction_for_the_hole's_images_already_included_eV": 0.0}}, {"line": "C 1s", "atom": "C8", "which_is": "C in CO, bonded to O, and to W of the surface", "atoms_like_it_with_itself": 1, "bond_lengths_ang": {"O": [1.15], "surface W": [2.03]}, "height_over_the_clean_face's_outermost_heavy_atom_ang": 2.0, "binding_energy_eV": {"r²SCAN": 285.29, "RPBE": 285.15, "PBEsol": 285.37}, "in_r²SCAN": {"bader_charge_without_and_with_the_hole_e": [0.71, 0.05], "species'_gain_of_bader_electrons_with_the_hole": 1.1, "correction_for_the_hole's_images_already_included_eV": 0.0}}, {"line": "W 4f7/2", "atom": "W9", "which_is": "surface W bonded to 10 W, and to 2 C and W of the species", "atoms_like_it_with_itself": 1, "bond_lengths_ang": {"W": "2.63 to 3.45", "species C": [2.21, 2.23], "species W": [2.6]}, "height_over_the_clean_face's_outermost_heavy_atom_ang": 0.0, "binding_energy_eV": {"r²SCAN": 31.23, "RPBE": 31.23, "PBEsol": 31.23}, "shifts": [{"from": "the substrate's own line", "eV": {"r²SCAN": -0.16, "RPBE": -0.16, "PBEsol": -0.16}, "initial-state_part_in_r²SCAN_eV": -0.12, "final-state_part_in_r²SCAN_eV": -0.04}], "in_r²SCAN": {"bader_charge_without_and_with_the_hole_e": [0.49, -0.11], "correction_for_the_hole's_images_already_included_eV": 0.0}}, {"line": "W 4f7/2", "atom": "W10", "which_is": "surface W bonded to 10 W, and to 2 C of the species", "atoms_like_it_with_itself": 1, "bond_lengths_ang": {"W": "2.67 to 3.30", "species C": [2.12, 2.45]}, "height_over_the_clean_face's_outermost_heavy_atom_ang": 0.0, "binding_energy_eV": {"r²SCAN": 31.06, "RPBE": 31.08, "PBEsol": 31.08}, "shifts": [{"from": "the substrate's own line", "eV": {"r²SCAN": -0.33, "RPBE": -0.32, "PBEsol": -0.31}, "initial-state_part_in_r²SCAN_eV": -0.26, "final-state_part_in_r²SCAN_eV": -0.07}], "in_r²SCAN": {"bader_charge_without_and_with_the_hole_e": [0.38, -0.21], "correction_for_the_hole's_images_already_included_eV": 0.0}}, {"line": "W 4f7/2", "atom": "W11", "which_is": "surface W bonded to 10 W, and to O and C of the species", "atoms_like_it_with_itself": 5, "bond_lengths_ang": {"W": "2.63 to 3.30", "species O": [2.09], "species C": [2.28]}, "height_over_the_clean_face's_outermost_heavy_atom_ang": 0.1, "binding_energy_eV": {"r²SCAN": 31.56, "RPBE": 31.55, "PBEsol": 31.55}, "shifts": [{"from": "the substrate's own line", "eV": {"r²SCAN": 0.17, "RPBE": 0.16, "PBEsol": 0.16}, "initial-state_part_in_r²SCAN_eV": 0.28, "final-state_part_in_r²SCAN_eV": -0.11}], "in_r²SCAN": {"bader_charge_without_and_with_the_hole_e": [0.4, -0.17], "range_of_the_like_atoms'_initial-state_shifts_from_this_one_eV": [-0.16, 0.12], "correction_for_the_hole's_images_already_included_eV": 0.0}}, {"line": "W 4f7/2", "atom": "W12", "which_is": "surface W bonded to 10 W, and to C and W of the species", "atoms_like_it_with_itself": 1, "bond_lengths_ang": {"W": "2.64 to 3.45", "species C": [2.16], "species W": [2.69]}, "height_over_the_clean_face's_outermost_heavy_atom_ang": 0.0, "binding_energy_eV": {"r²SCAN": 31.04, "RPBE": 31.04, "PBEsol": 31.05}, "shifts": [{"from": "the substrate's own line", "eV": {"r²SCAN": -0.36, "RPBE": -0.35, "PBEsol": -0.35}, "initial-state_part_in_r²SCAN_eV": -0.32, "final-state_part_in_r²SCAN_eV": -0.04}], "in_r²SCAN": {"bader_charge_without_and_with_the_hole_e": [0.21, -0.41], "correction_for_the_hole's_images_already_included_eV": 0.0}}], "agreement_of_the_functionals": {"shifts_whose_sign_they_agree_on": 5, "shifts_whose_sign_they_disagree_on": 0, "their_mean_span": "0.01 eV, or 6% of the shifts' mean size"}, "clean_face's_top_atoms'_binding_energies_in_r²SCAN_eV": ["W bonded to 10 W, 0.0 Å deep: 31.16", "W bonded to 14 W, 2.2 Å deep: 31.40"], "structure": {"about": "In Å, with z along the outward normal. The atoms with lines are numbered, and the rest of the species and the slab's nearest atoms follow.", "cell_ang": [[10.951, 0.0, 0.0], [-3.65, 10.325, 0.0], [0.0, 0.0, 22.0]], "atoms": ["W1 0.00 0.00 0.00", "O2 3.40 -0.40 -0.42", "C3 -0.46 1.97 -0.61", "O4 -0.96 3.22 -0.24", "O5 -3.09 -1.13 0.14", "C6 -4.42 5.09 -0.52", "C7 2.06 -0.02 -0.40", "C8 -1.18 6.59 0.01", "W9 1.13 1.26 -1.97", "W10 -1.72 1.01 -2.01", "W11 0.18 3.71 -1.92", "W12 -0.80 -1.59 -2.02", "O -5.05 4.28 0.20", "O -1.38 6.74 1.13", "C -1.92 -0.79 -0.36", "C -0.69 0.49 1.86", "O -1.12 0.76 2.88", "W -3.54 6.18 -1.92", "W -0.75 6.28 -1.95", "W -3.53 -1.51 -1.82", "W 1.85 -1.51 -1.93", "W 3.78 1.11 -1.94", "W -5.33 3.62 -1.92", "W 4.71 -1.51 -1.96", "W -2.54 3.64 -1.91", "W -1.71 -2.81 -4.18", "W 1.98 2.43 -4.19", "W -2.61 -0.25 -4.20", "W -6.29 6.25 -2.03", "W 2.88 3.70 -2.04", "W -4.44 1.12 -2.03", "W 0.14 -0.19 -4.17", "W -0.76 2.39 -4.17", "W 1.05 5.00 -4.19", "W 1.06 -2.77 -4.19", "W -3.51 2.37 -4.14", "W 1.96 6.28 -2.02", "W 2.87 -0.18 -4.14", "W -1.69 4.94 -4.14"]}, "run_times": ["the ground state of a slab in VASP, in PBEsol and then RPBE and then r²SCAN (77 atoms): 5,586 s on 16 vCPUs (AMD EPYC).", "a core hole of a slab in VASP, in PBEsol and then RPBE and then r²SCAN, 12 runs (77 atoms): 2,803 to 9,519 s each on 16 vCPUs (AMD EPYC, Intel Xeon)."]}